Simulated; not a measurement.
{"formula": "Al3O3N", "space_group": "R-3m", "property": "point defect", "of": {"defect": "Gd on Al's site", "site": ["Al", "6c", 0, 0, 0.3675]}, "method": {"name": "HSE06 supercell at one k-point, with the atoms held where r²SCAN left them after a search in PBEsol, and corrected for its size, with the 4f electrons of Gd held in the core, as many as Gd³⁺ has", "program": "VASP 6.6.1, with our DFT code for the band gap and the permittivities, and pydefect 0.10.1 for the correction", "known_error": "This sort of defect wasn't checked systematically, but donors' levels deeper than 0.1 eV were 0.3 eV from measured ones on average, and anion vacancies' 0.5 eV; any level at which the 4f shell of Gd gains or loses an electron is missing, and so is any charge that needs one; it binds localised holes less deeply than our study in r²SCAN, by up to 2 eV in the widest gaps."}, "notes": ["An electron that might trap itself beside it wasn't sought.", "The remaining notes are on the crystal's structure and ground state.", "The gap in r²SCAN is typically 20 to 30% too narrow, by our tests."], "caution": "Some of these results are doubtful; see the notes after them.", "values": {"stable_charges": null, "transition_levels": null}, "structure": {"cell": {"a": 5.617, "c": 13.954}, "sites": [["Al", "3a", 0, 0, 0], ["Al", "6c", 0, 0, 0.3675], ["Al", "9d", 0.5, 0, 0.5], ["O", "18h", 0.1579, 0.8421, 0.0826], ["N", "6c", 0, 0, 0.2376]], "relaxed_in": "r²SCAN", "starting_structure": "a calculated one from the Materials Project"}, "ground_state": {"method": "r²SCAN", "program": "our DFT code", "energy_above_hull_meV_per_atom": 57, "magnetic_order": "none"}, "notes_on_the_results": {"notes": ["Charges from +2 to −2 were calculated, in a supercell of 84 atoms whose images lie 9.8 Å apart. There, at one mean-value k-point, away from Γ, VASP relaxed 18 defect structures with PBEsol, and then, with r²SCAN, the best at each charge that the defect held. A relaxation stops, often at its first step in the second functional, once it is predicted to gain under 4 meV more in the first or 8 meV in the second, and that gain is counted. One that runs out of steps may have up to 50 meV left. The size correction (after Kumagai and Oba) uses a static permittivity of 9.6 to 10.2 by axis. Of three sites it is on the one that is lowest at a charge of 0, by 0.52 and 1.98 eV in PBEsol. Its other charges were started only there, and on another site its levels may differ.", "VASP then ran HSE06 on two of the defect's structures and on the perfect cell, with the atoms held. Those are the states that were stable in r²SCAN or might become so, and the hybrid hasn't tested any other charge. The valence-band top is the perfect cell's highest level, moved by r²SCAN's step from its k-point to the true top, and the gap of 5.9 eV is HSE06's by our DFT code.", "Its levels in HSE06 aren't settled, since the study in r²SCAN, with self-interaction taken out, traps a hole on it, and the hybrid binds it less than that study does, and by under 0.6 eV if at all, on a structure from that study.", "Counting from the valence-band top, the study from r²SCAN's energies, in the same gap, has (+1/0) at 1.07 eV. That study's energy at a charge of +1 isn't plain r²SCAN's, whose self-interaction tends to spread a carrier. The trapped hole's energy is taken from its orbital, as calculated in the same structure without that carrier.", "These further numbers aren't settled. By HSE06's own states, at +1 and 0, (+1/0) lies 0.47 eV above the valence-band top.", "Another form of this crystal is 4 meV per atom lower, so this one may be unstable to a distortion that this supercell can't hold."]}, "run_times": {"this_property": ["Our DFT code, r²SCAN single point (14 atoms, 4×4×4 k-mesh): 5 s on 4 vCPUs (AMD EPYC).", "Our DFT code, HSE06 single point (14 atoms, 50 k-points): 9 s on 16 vCPUs (AMD EPYC).", "Our DFT code, r²SCAN single point with band energies (14 atoms, 5×5×5 k-mesh, bands at 4 k-points): 9 s on 4 vCPUs (AMD EPYC).", "Our DFT code, r²SCAN DFPT Γ-point phonons, permittivity and Born charges with their ground state (14 atoms, 4×4×4 k-mesh, further k-points of its own for the field's response): 13 s on 16 vCPUs (AMD EPYC).", "pydefect, finite-size charge corrections, 22 runs: 2 to 11 s each on 4 vCPUs, summing to 2.1 min.", "Its runs, timed or not, include those on the perfect crystal, and the semilocal search for the defect's structures."]}}